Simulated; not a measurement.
{"film": "amorphous InGaZnO₄", "defect": "one added H", "method": "Plane-wave PAW DFT in VASP 6.6.1, with the potentials In_d, Ga_d_GW, Zn, O and H, at 450 eV, in a periodic amorphous cell of about 72 metal atoms, made self-consistent at the one k-point (¼, ¼, ¼). Each run begins with a rough one in PBEsol, which in a charged cell gives a BRMIX warning, as it starts from neutral atoms. Every run is a single point at a structure that r²SCAN relaxed in our DFT code, in a cell that a learned potential had quenched. A defect's structure is a minimum from a search about one site. It needn't be the lowest there, nor its charge the stable one. The cell has one defect for about 100 O, and a uniform background cancels any charge. Its O are matched to the perfect film's by the least movement, which also names any vacant site, and a distance from the defect is from the nearest of that site and its H. r²SCAN and LAK are meta-GGAs, and HSE06 is a screened hybrid. A shift is a core electron's binding energy, as XPS sees it, less its element's mean in the perfect cell. An initial-state shift has no hole, and is that of the depth of r²SCAN's 1s level, for the metals too. A shift with the hole comes from the cost in total energy of taking an electron from one atom's O 1s, In 3d, Ga 2p or Zn 2p shell and out of the cell, while the valence electrons relax, without spin, and the atoms and the other core electrons are held. That cost less the 1s level's depth is set against its mean over eight O, or two atoms of that metal, drawn at random from the perfect cell, and the difference is added to the initial-state shift. A defect's cell is aligned with the perfect one on the levels of the half of the atoms that lie furthest from the defect. The atoms described are any hydroxyl's O, the nearest metal to any H on metal and, where electrons are trapped, the nearby metal or pair of metals whose spheres gain most s electrons in r²SCAN. Beside an H, those must also match the metals that hold the electrons in our DFT code. If that leaves no O or no metal, the most changed one is added, which is that within 4 Å whose 1s level the defect moves most, up or down. In, Ga and Zn count as bonded to O within 2.65, 2.35 and 2.5 Å, and to H within 2.45, 2.2 and 2.25, and H to O within 1.3.", "film's_making": "The film is modelled by 8 cubic, periodic and stoichiometric cells of 168 atoms, with no surface and no hydrogen of their own. A learned potential cooled each from a melt, at 10 K/ps from 1,900 to 700 K, at no pressure. r²SCAN relaxed the cells to zero pressure, though a cube keeps a shear stress of about 1 GPa, and aged them: it put a vacancy (neutral, and +2) or a proton at each O, or a hydride beside each metal atom, relaxed, undid that and relaxed again, and kept any form that was over 0.04 eV lower with no O–O or metal–metal bond. A wider search can still find lower ones. A sputtered or ALD film isn't made so, and its structure may differ.", "known_errors": "An initial-state shift can have the wrong sign beside a defect: in our first 450 or so defects, r²SCAN's hole added 0.4 to 1.0 eV at a hydroxyl, and took 0.3 to 1.0 eV from a metal with trapped electrons, 0.2 ± 0.1 from a hydride's metal and 0.1 ± 0.2 from an O beside a vacancy. Beside a charged defect that was alone, with no free carriers, the shifts would be roughly 0.2 eV higher for each positive charge and lower for each negative one, which can be 100% of them, and that isn't added. The few drawn atoms leave the zero of the shifts with a hole unsure by about 0.04 eV, or 8% of a shift of 0.5 eV. In five defects' cells, a cutoff of 600 eV or four k-points moved r²SCAN's shifts by at most 0.01 eV, or 2% of their mean size. Between gases, such shifts were within about 5% of those of PySCF with all electrons, though each metal had only two or three gases. No larger cell was tried, and no second code has repeated a film.", "lab_check": "Against hydroxyls' measured O 1s shifts in eight crystalline hydroxides and oxyhydroxides, r²SCAN's were 14% (0.16 eV) off on average, mostly too small, which passes our bar of 25%. LAK's and HSE06's were 12% off. In amorphous InGaZnO₄, ZnGa₂O₄ and ZnAl₂O₄, seven separations of O 1s from a metal's line, less the same in that metal's own oxide, were 92% (0.23 eV) off in r²SCAN, which misses that bar, though the sources themselves scatter by 0.1 to 0.3 eV. The shifts of metal–metal bonds in GaSe and InSe had the right sign and were 33% too small, but are too few for a test. No shift at a vacancy or a hydride was checked.", "series": "XPS shifts: added H atoms in amorphous InGaZnO₄", "cell": {"name": "cell 3, site 109", "atoms_with_no_defect": "In24 Ga24 Zn24 O96", "side_Å": 12.92, "film's_density_g/cm³": 5.84}, "charge": "−1", "hydrogen_is": "a hydroxyl", "atoms_within_4_Å_of_the_defect_or_described_below,_by_their_numbers_in_this_cell,_xyz_in_Å": "H 168: 0.00 0.00 0.00; O 88: 0.51 0.65 -0.51; O 121: -0.48 -1.69 0.84; Zn 70: -0.90 2.07 -0.82; O 152: -1.57 1.56 1.03; Zn 55: 1.63 1.65 0.90; Ga 37: -0.76 -2.19 -0.93; Ga 47: 1.18 -1.46 1.67; O 117: 1.37 0.26 2.29; O 167: 0.92 -1.90 -1.81; In 23: 1.11 0.14 -2.58; O 103: 2.59 -1.66 0.54; O 109: -2.58 1.25 -1.59; O 138: 0.32 2.24 -2.62; In 16: -3.15 -1.21 -1.09; Zn 50: -3.40 1.11 0.67; Ga 26: -0.95 2.73 2.25; In 22: -2.18 -2.05 2.14; O 153: 2.08 2.99 -0.56; O 108: 3.20 0.48 -2.07; O 119: 0.81 3.23 1.93; Zn 62: 2.33 -2.98 -0.83; O 160: -0.41 -0.85 -3.78; O 154: -0.93 -0.99 3.74", "about_this_form": ["Its H is bonded as at charge +1, and metals nearby trap the two further electrons. Except in Ga-rich films with no In, such forms nearly always lie over their site's form at +1 in HSE06, even with the Fermi level at the conduction edge."], "atoms": [{"line": "O 1s of atom 88", "is": "a hydroxyl's O", "neighbours_(and_how_many_O_each_metal_has)": "Zn at 2.02 Å (5 O), Zn at 2.06 Å (5 O), In at 2.22 Å (6 O); H at 0.973 Å", "from_the_defect_Å": 0.97, "in_the_perfect_film": "Ga at 1.88 Å (4 O), Zn at 2.03 Å (5 O), In at 2.12 Å (6 O), Zn at 2.18 Å (5 O)", "moved_from_there_Å": 0.48, "initial-state_shift_in_r²SCAN_eV": 0.41, "of_which_the_change_from_the_perfect_film_eV": 0.54, "shift_with_the_hole_eV": {"r²SCAN": 1.03, "LAK": 1.14, "HSE06": 1.01}}, {"line": "In 3d of atom 16", "is": "a metal with a share of the trapped electrons", "neighbours": "O at 2.08, 2.21, 2.29 and 2.58 Å; nearest metal Ga at 2.59 Å", "from_the_defect_Å": 3.55, "in_the_perfect_film": "O at 2.05, 2.07, 2.13, 2.18 and 2.20 Å; nearest metal Zn at 3.03 Å", "moved_from_there_Å": 1.0, "s_electrons_gained_in_r²SCAN": 0.21, "initial-state_shift_in_r²SCAN_eV": 0.41, "of_which_the_change_from_the_perfect_film_eV": 0.46, "shift_with_the_hole_eV": {"r²SCAN": -0.1, "LAK": -0.1, "HSE06": -0.14}}, {"line": "Ga 2p of atom 37", "is": "a metal with a share of the trapped electrons", "neighbours": "O at 1.81, 1.86 and 1.92 Å; nearest metal In at 2.59 Å", "from_the_defect_Å": 2.5, "in_the_perfect_film": "O at 1.81, 1.83, 1.88 and 1.91 Å; nearest metal In at 2.94 Å", "moved_from_there_Å": 0.9, "s_electrons_gained_in_r²SCAN": 0.08, "initial-state_shift_in_r²SCAN_eV": 0.08, "of_which_the_change_from_the_perfect_film_eV": 0.13, "shift_with_the_hole_eV": {"r²SCAN": -0.46, "LAK": -0.55, "HSE06": -0.5}}], "other_atoms_within_4_Å": {"columns": "the atom (and its neighbours), its distance from the defect in Å, its initial-state shift in r²SCAN, and the change in that from the perfect film, in eV", "rows": ["O 121 (InGa2) 1.95 0.26 0.13", "Zn 70 (5 O) 2.40 -0.52 0.02", "O 152 (GaZn2) 2.44 -0.81 -0.09", "Zn 55 (5 O) 2.49 -0.33 -0.41", "Ga 47 (4 O) 2.51 -0.26 0.00", "O 117 (InGaZn) 2.69 -0.14 -0.12", "O 167 (In2GaZn) 2.78 -0.16 -0.33", "In 23 (6 O) 2.82 -0.09 -0.07", "O 103 (InGaZn) 3.12 -0.60 -0.10", "O 109 (In2Zn3, was InZn3) 3.28 -0.34 0.31", "O 138 (InGa2Zn) 3.46 0.31 0.00", "Zn 50 (5 O) 3.64 0.02 0.17", "Ga 26 (4 O) 3.66 -0.14 -0.04", "In 22 (6 O) 3.68 0.16 -0.03", "O 153 (InGa2Zn) 3.68 -0.41 -0.17", "O 108 (InGa2) 3.84 -0.25 -0.17", "O 119 (InGaZn2) 3.85 0.16 0.00", "Zn 62 (4 O) 3.88 -0.63 -0.21", "O 160 (In3, was In3Zn) 3.89 -0.55 -0.23", "O 154 (In2Zn2) 3.98 -0.19 0.10"]}, "initial-state_shifts_in_r²SCAN_of_the_cell's_95_O_other_than_a_hydroxyl's": {"mean_change_from_the_perfect_film_of_the_12_within_4_Å_eV": -0.06, "greatest_eV": {"here": 1.17, "at_the_same_sites_in_the_perfect_film": 1.0}, "number_over_+0.8_eV": {"here": 2, "at_the_same_sites_in_the_perfect_film": 2}}, "rough_addition_to_the_shifts_beside_the_defect_if_it_were_alone,_with_no_background_or_free_carriers,_as_a_point_charge_in_the_film's_calculated_static_permittivity_eV": -0.2, "mean_seconds_for_one_hole_on_16_vCPUs,_with_the_last_two_starting_from_r²SCAN's_orbitals": {"the start in PBEsol": 254, "r²SCAN": 399, "LAK": 465, "HSE06": 2242}, "run_times": ["r²SCAN ground state, with core levels and field gradients, in VASP, 2 runs (168 to 169 atoms): 440 to 919 s each on 16 vCPUs (AMD EPYC).", "single points with a core hole in r²SCAN, then LAK, then HSE06, in VASP, 3 runs (169 atoms): 2,976 to 3,722 s each on 16 vCPUs (AMD EPYC, Intel Xeon).", "LAK ground state, with core levels and field gradients, in VASP (169 atoms): 881 s on 16 vCPUs (AMD EPYC).", "HSE06 ground state, with core levels and field gradients, in VASP (169 atoms): 2,995 s on 16 vCPUs (Intel Xeon)."]}